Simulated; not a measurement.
{"formula": "Sr5Al2Sb6", "space_group": "Pnma", "property": "point defect", "of": {"defect": "interstitial H"}, "method": {"name": "r²SCAN+rVV10 supercell at one k-point, searched from several starting structures in PBEsol, corrected for its size, and set against HSE06's band edges", "program": "VASP 6.6.1, with our DFT code for the band edges and the permittivity, and pydefect 0.10.1 for the correction", "known_error": "Hydrogen's levels were 0.07 eV from measured ones on average in eight semiconductors; formation energies were 0.5 eV off for Schottky and Frenkel pairs, nearly all in halides, and a like calculation of neutral oxygen vacancies was 0.8 eV off."}, "notes": ["Charges from +1 to −1 were calculated, in a supercell of 52 atoms whose images lie 10.4 Å apart. There, at one mean-value k-point, away from Γ, VASP relaxed eleven defect structures with PBEsol, and then, with r²SCAN+rVV10, the best at each charge that the defect held. A relaxation stops, often at its first step in the second functional, once it is predicted to gain under 4 meV more in the first or 8 meV in the second, and that gain is counted. One that runs out of steps may have up to 50 meV left. The size correction (after Kumagai and Oba) uses a static permittivity of 16 to 21 by axis.", "H₂ is taken as no richer than at 1000 K and 1 bar, and all else is at 0 K.", "Only its likeliest places were calculated, so a lower one may have been missed. Only the nearest neighbours are listed, so longer bonds may be left out.", "The remaining notes are on the crystal's structure and ground state.", "Without spin–orbit coupling, a narrow gap in r²SCAN+rVV10 of a compound of Sb, Te, Hg or Tl can be too wide as well as too narrow."], "caution": "Some of these results are doubtful; see the notes after them.", "structure": {"cell": {"a": 12.142, "b": 10.366, "c": 13.404}, "sites": [["Sr", "4c", 0.1618, 0.25, 0.1862], ["Sr", "8d", 0.0804, 0.0257, 0.763], ["Sr", "8d", 0.1688, 0.0212, 0.4648], ["Al", "4c", 0.3114, 0.25, 0.799], ["Al", "4c", 0.4216, 0.25, 0.5665], ["Sb", "4c", 0.1491, 0.25, 0.9359], ["Sb", "4c", 0.3549, 0.25, 0.3779], ["Sb", "4c", 0.4542, 0.25, 0.1213], ["Sb", "4c", 0.5018, 0.25, 0.9095], ["Sb", "8d", 0.1731, 0.5557, 0.1703]], "relaxed_in": "r²SCAN+rVV10", "starting_structure": "a calculated one from the Materials Project"}, "values": {"host_band_gap_eV": 1.29, "stable_charges": [1, -1], "further_charges_may_be_stable": true, "transition_levels": [{"charges": "+1/-1", "above_valence_band_eV": 0.37, "below_conduction_band_eV": 0.92}], "formation_energy_with_fermi_level_at_valence_band_top_eV": {"+1": 1.05, "-1": 1.78}, "formation_energy_with_fermi_level_in_mid_gap_eV": 1.14, "growth_for_these_energies": {"favours_the_defect": "most", "chemical_potentials_from_elements_at_0_K_eV": {"H": -0.71}, "in_equilibrium_with": ["H₂ gas at 1000 K and 1 bar"]}}, "ground_state": {"method": "r²SCAN+rVV10", "program": "our DFT code", "energy_above_hull_meV_per_atom": 0, "magnetic_order": "none"}, "notes_on_the_results": {"notes": ["Aligned by the mean electrostatic potential, HSE06's valence-band top lies 0.16 eV below r²SCAN+rVV10's, and its conduction-band bottom 0.08 eV above r²SCAN+rVV10's, whose gap is 1.05 eV with the supercell's settings. These values leave out spin–orbit coupling, which narrows the ground state's gap by 0.07 eV. Unless it is said below, a deep level stays put while those edges move, so its depth changes by that edge's shift.", "The level (+1/−1) is where those two charges cross, but the charge 0 may be stable between them, since the search for a trapped hole found only one that has at most a quarter of its orbital on any one atom, and whose depth this method can't give. The charge of +1 may not be stable at all, since the state at a charge of 0 may lie lower.", "At a charge of +1, it has 1 Sb at 1.77 Å. At a charge of −1, it has 3 Sr at 2.27 to 2.34 Å.", "These further numbers aren't settled. A state at a charge of 0 isn't counted, since a carrier might trap itself more deeply. If it is counted, then by r²SCAN+rVV10's own states, at +1, 0 and −1, the metastable (0/−1) lies 0.19 eV above the valence-band top. At a charge of 0 the search for a trapped hole found one that is bound by 0.28 eV, but only 25% of it lies on its leading atom. The distortion that traps the hole costs 0.28 eV, so that its light would peak at 0.73 eV.", "Another form of this crystal is 2 meV per atom lower, so this one may be unstable to a distortion that this supercell can't hold."]}, "run_times": {"this_property": ["Our DFT code, r²SCAN single point, 2 runs (52 atoms): 15 s (8 k-points) and 30 s (24 k-points) on 16 vCPUs (AMD EPYC).", "Our DFT code, r²SCAN single point with band energies, 4 runs (52 atoms): from 29 s (3×3×3 k-mesh, bands at 4 k-points) to 73 s (8 k-points, bands at 43 k-points) on 16 vCPUs (AMD EPYC), summing to 3.2 min.", "Our DFT code, HSE06 single point with band energies (52 atoms, 4 k-points, bands at 2 k-points): 38 min on 32 vCPUs (AMD EPYC).", "Our DFT code, r²SCAN DFPT Γ-point phonons, permittivity and Born charges with their ground state (52 atoms, 3×3×3 k-mesh, further k-points of its own for the field's response): 17 min on 16 vCPUs (AMD EPYC).", "pydefect, finite-size charge corrections, 24 runs: 2 to 4 s each on 4 vCPUs (AMD EPYC), summing to 72 s.", "Its runs, timed or not, include those on the perfect crystal, and any on an element, but not those behind its hull of competing phases."]}}